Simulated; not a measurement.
{"formula": "CsSmSiS4", "space_group": "P2_12_12_1", "property": "point defect", "of": {"defect": "Co on Sm's site"}, "method": {"name": "r²SCAN+rVV10 supercell at one k-point, searched from several starting structures in PBEsol, corrected for its size, and set against HSE06's band edges", "program": "VASP 6.6.1, with our DFT code for the band edges and the permittivity, and pydefect 0.10.1 for the correction", "known_error": "Twenty-nine levels of Ti to Cu, nearly all in tetrahedral semiconductors, were 0.2 eV from measured ones on average, but both in gaps of over 3.5 eV were 0.8 too high; formation energies were 0.5 eV off for Schottky and Frenkel pairs, nearly all in halides, and a like calculation of neutral oxygen vacancies was 0.8 eV off."}, "notes": ["Charges from +4 to −2 were calculated, in a supercell of 112 atoms whose images lie 13.4 Å apart. There, at one mean-value k-point, away from Γ, VASP relaxed 37 defect structures with PBEsol, and then, with r²SCAN+rVV10, the best at each charge that the defect held. A relaxation stops, often at its first step in the second functional, once it is predicted to gain under 4 meV more in the first or 8 meV in the second, and that gain is counted. One that runs out of steps may have up to 50 meV left. The size correction (after Kumagai and Oba) uses a static permittivity of 6.3 to 11.0 by axis.", "The competing phases have Sm only as trivalent, so a real phase with another valence could raise the defect's least cost.", "An electron that might trap itself beside it wasn't sought. Only the nearest neighbours are listed, so longer bonds may be left out. HSE06 often makes so wide a gap too narrow, by a few tenths of an eV or, in the widest, by over 2 eV, so levels may lie further from one edge or both than is given, and one just inside the true gap may be missed. The edges' error also passes into the formation energies of charged states, and of those with a shallow or localised carrier.", "The remaining notes are on the crystal's structure and ground state.", "Sm is calculated as trivalent, with its 4f electrons held in the core, so their moment and levels are left out. Its PAW file is pslibrary's, regenerated with an added f projector that was set by agreement with VASP.", "Sm's empty 4f level may really lie below the conduction band, and narrow the gap.", "The gap in r²SCAN+rVV10 is usually too narrow, unless a real 4f level lies inside it."], "structure": {"cell": {"a": 6.378, "b": 6.708, "c": 17.629}, "sites": [["Cs", "4a", -0.0032, 0.0098, 0.0325], ["Sm", "4a", 0.2069, 0.5164, 0.728], ["Si", "4a", 0.2109, 0.0182, 0.3353], ["S", "4a", 0.0517, 0.5147, 0.0933], ["S", "4a", 0.0698, 0.7489, 0.8564], ["S", "4a", 0.1061, 0.246, 0.8482], ["S", "4a", 0.1181, 0.0651, 0.221]], "relaxed_in": "r²SCAN+rVV10", "starting_structure": "a measured one from the Crystallography Open Database"}, "values": {"host_band_gap_eV": 3.82, "stable_charges": [2, 0, -1, -2], "transition_levels": [{"charges": "+2/0", "above_valence_band_eV": 0.73, "below_conduction_band_eV": 3.08}, {"charges": "0/-1", "above_valence_band_eV": 1.57, "below_conduction_band_eV": 2.25}, {"charges": "-1/-2", "above_valence_band_eV": 3.17, "below_conduction_band_eV": 0.65}], "formation_energy_with_fermi_level_at_valence_band_top_eV": {"+2": 0.12, "+1": 1.15, "0": 1.59, "-1": 3.16, "-2": 6.33}, "formation_energy_with_fermi_level_in_mid_gap_eV": 1.25, "growth_for_these_energies": {"favours_the_defect": "most", "chemical_potentials_from_elements_at_0_K_eV": {"Co": -0.89, "Sm": -5.99}, "in_equilibrium_with": ["solid Cs₂Si₂S₅ (structure by analogy)", "solid CoS₂ from the Materials Project", "solid Co₃S₄ from the Materials Project"]}, "unpaired_electrons_outside_4f_shells": {"+2": null, "0": 2, "-1": null, "-2": 2}, "capture_of_a_carrier": {"charge_before": 0, "captures": "electron", "zero_phonon_line_eV": 2.25, "relaxation_energy_eV": 0.68, "mean_phonon_energy_meV": 36, "huang_rhys_factor": 18.8, "classical_barrier_to_nonradiative_capture_eV": 0.91, "emission_peak_if_radiative_eV": 1.57, "emission_width_at_300_K_eV": 0.48}}, "ground_state": {"method": "r²SCAN+rVV10", "program": "our DFT code", "energy_above_hull_meV_per_atom": 0, "magnetic_order_without_4f_moments": "none"}, "notes_on_the_results": {"notes": ["Aligned by the mean electrostatic potential, HSE06's valence-band top lies 0.41 eV below r²SCAN+rVV10's, and its conduction-band bottom 0.23 eV above r²SCAN+rVV10's, whose gap is 3.17 eV with the supercell's settings. The 4f electrons of Sm are held in the core, so any band edge, level or trapping that they would bring is left out. Unless it is said below, a deep level stays put while those edges move, so its depth changes by that edge's shift.", "The level (+2/0) takes more than one electron at once (negative U), and there the charge +1 lies 0.29 eV higher.", "At a charge of 0, with two unpaired electrons and 91% of the atoms' spin on one Co, it has 5 S at 2.26 to 2.56 Å and 1 Si at 3.06 Å, where Sm had 7 S at 2.83 to 3.02 Å and 2 Si at 3.36 to 3.41 Å (of which 1 Si is now 3.69 Å away and 2 S are now 3.88 to 4.06 Å away), and lies 1.2 Å off the site, and one S atom has moved 1.1 Å off its site. At a charge of −1, with three unpaired electrons and 90% of the atoms' spin on one Co, it has 5 S at 2.41 to 2.53 Å and 1 Si at 3.07 Å, where Sm had 7 S at 2.83 to 3.02 Å and 2 Si at 3.36 to 3.41 Å (of which 1 Si is now 3.74 Å away and 2 S are now 4.00 to 4.08 Å away), and lies 1.3 Å off the site, and one S atom has moved 1.1 Å off its site. At a charge of +2, with two unpaired electrons and 89% of the atoms' spin on one Co, it has 5 S at 2.23 to 2.48 Å and 1 Si at 3.04 Å, where Sm had 7 S at 2.83 to 3.02 Å and 2 Si at 3.36 to 3.41 Å (of which 1 Si is now 3.63 Å away and 2 S are now 3.19 to 3.70 Å away), and lies 1.2 Å off the site, and 2 S atoms have moved 1.1 to 1.2 Å off their sites, and two S have formed a bond of 2.10 Å. At a charge of −2, with two unpaired electrons and 94% of the atoms' spin on one Co, it has 5 S at 2.42 to 2.72 Å and 2 Si at 2.58 to 3.21 Å, where Sm had 7 S at 2.83 to 3.02 Å and 2 Si at 3.36 to 3.41 Å (of which 1 Si is now 3.85 Å away and 2 S are now 4.14 to 4.37 Å away), and lies 1.5 Å off the site, and 2 S atoms have moved 1.0 to 1.2 Å off their sites.", "At a charge of 0 the defect can capture an electron from the conduction-band bottom, which frees 2.25 eV. The atoms then move, by 4.2 amu^½ Å in mass-weighted distance, and give 0.68 eV to phonons, so the emission peaks at 1.57 eV. Of that relaxation, 0.17 eV is the correction for the cell's size, mostly for the ions' polarisation beyond it. The motion and its forces are only those within the cell. By the forces that set off that motion, the phonons' mean energy is 36 meV, and so the Huang–Rhys factor is 19. That makes the band 0.37 eV wide at half its height in the cold, and 0.48 eV at 300 K. The two states' parabolas cross 0.91 eV up, which is the classical barrier to capture without light. Any error in HSE06's gap passes into these energies. Stiff modes rule the phonons' mean energy, so the Huang–Rhys factor is a lower bound. This isn't the light of a transition within Co's own d or f shells, which wasn't calculated. In our tests in GaN, this method's emission peaks were 0.15 to 0.9 eV too low.", "Where Co has a partly filled d or f shell, its levels are less sure, since r²SCAN misplaces such a shell. The spin isn't settled, since with no unpaired electrons the charge of +2 lies only about 0.01 eV higher than with two; and with one unpaired electron the charge of −1 lies only about 0.13 eV higher than with three.", "With the Fermi level less than 0.66 eV below the conduction-band bottom its energy is below zero, so it would form until it had pushed the Fermi level back."]}, "run_times": {"this_property": ["Our DFT code, r²SCAN single point, 2 runs (28 atoms): 24 s (12 k-points) and 89 s (60 k-points) on 4 vCPUs (Intel Xeon).", "Our DFT code, r²SCAN single point with band energies, 3 runs (28 atoms): from 26 s (12 k-points, bands at 13 k-points) to 70 s (36 k-points, bands at 4 k-points) on 4 vCPUs, summing to 2.3 min.", "Our DFT code, HSE06 single point with band energies (28 atoms, 8 k-points, bands at 2 k-points): 3.4 min on 32 vCPUs (Intel Xeon).", "Our DFT code, r²SCAN DFPT Γ-point phonons, permittivity and Born charges with their ground state (28 atoms, 12 k-points, 72-point k-mesh for the field's response in a reduced basis): 9.1 min on 16 vCPUs (AMD EPYC).", "pydefect, finite-size charge corrections, 43 runs: 2 to 4 s each on 4 vCPUs, summing to 1.8 min.", "Its runs, timed or not, include those on the perfect crystal, and any on an element, but not those behind its hull of competing phases."]}}